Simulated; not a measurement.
{"formula": "CaMn2O4", "space_group": "P-1", "property": "magnetocrystalline anisotropy and orbital moments", "method": {"name": "r²SCAN with spin–orbit coupling, in the projected form, by second variation", "program": "dft", "known_error": "Our tests hardly cover such a crystal, and so don't give its error. r²SCAN has no unique form for spins that can tilt. On 60 random magnets with small cells, in the DFT code but with older PAW data and coarser k-meshes, the spin–orbit part in its multicollinear form, which we trust less, differed from the projected form's by a median of 21%, and had the other sign for 6. In the projected form, second variation came within 10% of self-consistent runs for 56 of the 58 of those that had both."}, "notes": ["None of the insulators with first-row d³ or high-spin d⁵ ions that we set against measurement had a measured anisotropy over 0.3 meV per magnetic atom. Where the calculated one was larger, PBE and r²SCAN have differed by as much as a factor of two or three.", "The anisotropy is for 0 K, and includes the dipolar energy. We haven't tested the orbital moments against measurements.", "An element's sites are numbered as they come in the structure.", "The remaining notes are on the crystal's structure and ground state.", "In our tests on oxides, the gap in r²SCAN with a U missed measured ones by 0.5 eV on average, and was about as often too wide as too narrow.", "r²SCAN+U can choose the wrong magnetic order, or give one to a crystal that really has none."], "caution": "Some of these results are doubtful; see the notes after them.", "structure": {"cell": {"a": 3.283, "b": 4.982, "c": 5.858, "alpha": 68.21, "beta": 80.29, "gamma": 82.44}, "sites": [["Ca", "1a", 0, 0, 0], ["Mn", "2i", 0.3056, 0.2812, 0.461], ["O", "2i", 0.1443, 0.4715, 0.6983], ["O", "2i", 0.4064, 0.0223, 0.285]], "relaxed_in": "r²SCAN+U (U = 1.7 eV on Mn)", "starting_structure": "a calculated one from the Alexandria database"}, "values": {"anisotropy_constant_MJ_per_m3": 1.93, "anisotropy_energy_meV_per_magnetic_atom": 0.53, "easy_axis": "[1 0.47 −0.39]", "hard_axis": "[−0.66 1 0.54]", "direction_is_clear_of_the_known_error": null, "orbital_moments_μB": {"spins along [1 0.47 −0.39]": {"Mn": -0.019}, "spins along [1 −0.66 0.82]": {"Mn": -0.002}}}, "ground_state": {"method": "r²SCAN+U", "program": "dft", "energy_above_hull_meV_per_atom": 65, "magnetic_order": "antiferromagnetic"}, "notes_on_the_results": {"notes": ["In the calculated order, spins are opposed in all of the Mn–Mn pairs at 2.83 Å and in all at 2.87 Å. The real crystal's pattern can be another.", "These values may be far off, even in sign, since it is an insulator whose Mn has 4 of one spin's d orbitals, and none of the other's, over 80% full.", "Spin–orbit coupling is added to the collinear state by second variation. In r²SCAN the spin moments within atomic spheres are Mn ±3.19, O1 ±0.08 μB. This calculation leaves out the U, so its moments and gap differ from the ground state's. Without spin–orbit coupling, and on a rough k-mesh, the gap is about 1.8 eV.", "The easiest direction comes out as [1 0.47 −0.39]. Spins along [1 −0.66 0.82] cost 0.53 meV per magnetic atom more, and along [−0.66 1 0.54], the hardest, 0.68. The barrier between the first two is K = 1.93 MJ/m³.", "In meV per magnetic atom, the energy along [1 −0.66 0.82] less that along [1 0.47 −0.39] is made of +0.53 from spin–orbit coupling in second variation and +0.00 from the dipolar fields between the atoms (without a sample's shape). Half the change in each element's spin–orbit energy is Ca +0.00, Mn +0.55, O −0.02. That splits what two elements cause together equally between them, and would add up to the first part if second order were exact.", "Orbital moments are means over a site's atoms, projected on orthogonalised (Löwdin) atomic orbitals, in second variation, and positive where parallel to the atom's spin.", "The dipolar part is summed over the spin density of the run without spin–orbit coupling. It leaves out each atom's field on itself, taking an atom to be all the points that lie nearest to it. With touching spheres as the atoms, it would be +0.02 meV per magnetic atom, in place of +0.00.", "In its projected form, r²SCAN sees the spin density only along the direction that is being tested, so a tilt of the spins away from that direction has no exchange field.", "The finest k-mesh has 896 points, with a smearing of 0.05 eV. The directions are compared by their free energies at that smearing. The PAW data and the cutoff, of 594 eV, are the defaults of the DFT code.", "The remaining notes are on the crystal's structure and ground state.", "The crystal lies 65 meV per atom above another structure of this formula, a measured one (COD 9012372) in space group Pbcm."]}, "run_times": {"this_property": ["r²SCAN single point (7 atoms, 112 k-points, spin-polarised): 20 s on 4 vCPUs (Intel Xeon).", "NumPy and SciPy, dipolar sum over the spin density: 4 s on 4 vCPUs (Intel Xeon).", "r²SCAN single point with force-theorem magnetic anisotropy, continued from the converged state (7 atoms, 112 k-points, 896-point k-mesh for the non-self-consistent bands, spin-polarised): 4.7 min on 4 vCPUs (Intel Xeon).", "Together these used 20 vCPU-minutes."]}}